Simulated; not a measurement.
{"material": "amorphous Ga₆₆Mg₁₉Zn₁₀In₅ oxide", "family": "amorphous oxide semiconductors", "design": {"base": "Ga", "second": "In", "second_percent": 5, "third": "Zn", "third_percent": 10, "fourth": "Mg", "fourth_percent": 19}, "nominal_atomic_percent": {"Ga": 28.03, "In": 2.12, "Mg": 8.07, "O": 57.54, "Zn": 4.25}, "method": "One cell of this glass, which learned potentials quenched from the melt and DFT then relaxed. One cell's values scatter about the glass's. Springs kept the hot anions from pairing. So fast a quench leaves more disorder than a real glass has, and the composition may really crystallise or unmix. VASP then calculated the cells in r²SCAN+rVV10 at one k-point, without spin. A cell counts as relaxed if no force is over 0.15 eV/Å. A learned potential proposes how the ions follow a strain or a field, and directions in which it slides are pinned. That can leave one cell's modulus a fifth too high. The moduli are Voigt's averages, an upper bound. Neighbours are counted within 1.32 times the cation's usual distance to its three nearest anions, and their means are over the cations. The mean bond length averages each kind of bond's median. The formation energy is from the elements' crystals and molecules, whose runs had their own cutoff and k-meshes, with no correction. The electrons' responses are plain r²SCAN's. The spectrum is of independent electrons on a finer mesh, with the empty bands raised by HSE06's shift. Tauc's line is fitted where α is 30,000 to 200,000 per cm, and no gap is given where it ends well below the cells' lowest transitions. The index is at 633 nm, from ε∞ in a finite field, with that spectrum's dispersion.", "check_against_measurements": {"summary": "Against measurements on dense films and bulk glasses of oxides and oxynitrides, this method's mean error, and its root-mean-square error in a change, were: density 1% low and 5% (45 cases); Young's modulus 18% low and 21% (29 cases); index 1% high and 3% (34 cases); dielectric constant κ 3% low and 37% (76 cases); Tauc gap 13% low and 23% (31 cases, and 1 with no value). Over amorphous materials of all sorts, they were 1% high and 2% for 50 bond lengths, and 1% high and 13% for 53 coordination numbers. No formation energy or thermal conductivity was compared.", "properties": {"density": {"bar": "met", "least_change_taken_as_resolved": "12%"}, "Young's modulus": {"bar": "missed, with an error in a change of 21% (23% among films), against a bar of 11% and 64% for predicting no change", "least_change_taken_as_resolved": "26%"}, "refractive index": {"bar": "missed, with an error in a change of 4.1% among films, against a bar of 3.5% and 19% for predicting no change", "least_change_taken_as_resolved": "7%"}, "dielectric constant κ": {"bar": "missed, with an error in a change of 37% (45% among films), against a bar of 15% and 90% for predicting no change", "least_change_taken_as_resolved": "57%"}, "mean bond length": {"bar": "missed, with an error in a change of 2.7% among films, against a bar of 2% and 22% for predicting no change", "least_change_taken_as_resolved": "4%"}, "mean coordination number": {"bar": "missed, with an error in a change of 13% (15% among films), against a bar of 10% and 69% for predicting no change", "least_change_taken_as_resolved": "17%"}}}, "atoms_in_the_cell": {"Ga": 27, "In": 3, "Mg": 8, "O": 57, "Zn": 4}, "density_g_per_cm3": 5.143, "youngs_modulus_gpa": 124.424, "mean_coordination": 4.619, "mean_bond_length_angstrom": 1.945, "formation_energy_ev_per_atom": -2.106, "bulk_modulus_gpa": 106.876, "shear_modulus_gpa": 47.637, "failures": [], "structure_from_the_learned_potential": {"cubic_cell_side_angstrom": 10.533, "positions_angstrom": {"Ga": [[10.469, 3.491, 9.949], [3.923, 8.156, 6.524], [3.809, 7.463, 9.254], [0.232, 7.858, 5.465], [9.243, 8.997, 10.211], [5.991, 9.625, 9.434], [6.359, 4.244, 1.42], [7.116, 3.792, 9.079], [3.43, 2.861, 2.037], [8.301, 6.113, 6.206], [7.225, 6.721, 9.115], [8.99, 5.889, 0.61], [8.591, 2.809, 6.491], [5.106, 9.048, 4.04], [0.973, 10.241, 3.567], [6.964, 10.114, 1.838], [8.783, 4.973, 3.583], [1.702, 8.43, 0.644], [2.62, 7.39, 3.229], [5.657, 5.822, 4.293], [2.39, 2.89, 7.803], [4.746, 4.986, 7.394], [8.52, 9.21, 7.396], [0.933, 7.96, 8.222], [6.065, 1.031, 6.964], [3.071, 4.289, 4.853], [3.908, 10.255, 1.492]], "In": [[8.737, 8.226, 3.124], [6.249, 1.96, 3.79], [9.312, 2.261, 2.177]], "Mg": [[3.305, 10.221, 8.495], [0.976, 2.509, 4.363], [8.909, 1.371, 8.884], [1.036, 5.106, 2.355], [8.803, 0.269, 5.163], [3.52, 0.88, 4.786], [1.168, 0.772, 0.878], [0.809, 0.155, 6.884]], "O": [[4.734, 4.666, 5.511], [5.152, 1.728, 5.556], [7.335, 5.309, 10.524], [7.97, 3.86, 2.297], [9.729, 1.433, 7.029], [9.023, 7.139, 9.794], [3.249, 9.197, 10.362], [7.31, 10.28, 6.423], [3.683, 6.501, 7.505], [10.36, 4.003, 3.602], [4.721, 8.74, 8.183], [2.148, 9.905, 2.123], [5.601, 10.264, 0.629], [7.36, 5.285, 4.806], [7.134, 2.423, 7.647], [8.907, 3.419, 9.023], [6.083, 3.116, 10.436], [2.91, 2.73, 3.846], [5.88, 5.812, 2.456], [2.408, 5.672, 3.895], [1.595, 6.988, 1.757], [0.607, 1.496, 2.66], [7.863, 10.05, 9.135], [10.134, 9.224, 8.506], [6.494, 5.245, 8.022], [1.508, 8.424, 4.305], [5.13, 0.661, 8.573], [9.895, 9.37, 6.072], [9.102, 6.369, 2.356], [1.83, 3.656, 6.135], [6.131, 7.832, 10.076], [3.303, 1.464, 0.737], [0.483, 6.758, 6.919], [2.092, 1.158, 8.099], [1.29, 4.081, 8.815], [2.191, 8.984, 7.315], [7.813, 7.437, 7.396], [4.062, 3.492, 8.265], [4.181, 8.199, 2.547], [8.203, 8.946, 1.199], [2.318, 4.048, 1.279], [9.68, 9.978, 3.553], [10.163, 1.786, 0.07], [0.284, 9.546, 0.454], [4.714, 0.311, 3.153], [1.512, 0.698, 5.069], [8.172, 2.142, 4.796], [6.857, 9.146, 3.468], [4.136, 6.084, 10.391], [4.126, 9.661, 5.491], [5.036, 7.373, 5.044], [9.243, 4.546, 6.532], [1.805, 7.167, 9.612], [7.521, 1.23, 2.267], [5.183, 3.233, 2.507], [9.3, 6.94, 4.813], [10.418, 4.78, 0.678]], "Zn": [[5.181, 7.077, 1.182], [0.537, 4.862, 7.079], [4.599, 2.115, 9.821], [2.373, 5.271, 10.352]]}}, "structure_relaxed_by_dft": {"cubic_cell_side_angstrom": 10.509, "positions_angstrom": {"Ga": [[10.462, 3.467, 9.943], [3.889, 8.134, 6.496], [3.793, 7.426, 9.223], [0.238, 7.828, 5.447], [9.215, 8.983, 10.177], [5.97, 9.605, 9.403], [6.35, 4.248, 1.413], [7.101, 3.781, 9.058], [3.423, 2.844, 2.043], [8.271, 6.091, 6.204], [7.211, 6.707, 9.087], [8.99, 5.87, 0.596], [8.577, 2.789, 6.474], [5.102, 9.065, 4.044], [0.979, 10.224, 3.566], [6.953, 10.104, 1.834], [8.78, 4.982, 3.589], [1.699, 8.403, 0.649], [2.654, 7.369, 3.233], [5.63, 5.802, 4.269], [2.385, 2.86, 7.79], [4.736, 4.961, 7.374], [8.494, 9.206, 7.365], [0.911, 7.935, 8.214], [6.026, 1.035, 6.948], [3.064, 4.261, 4.852], [3.9, 10.216, 1.488]], "In": [[8.725, 8.207, 3.111], [6.231, 1.983, 3.786], [9.295, 2.251, 2.203]], "Mg": [[3.295, 10.179, 8.464], [0.968, 2.504, 4.38], [8.89, 1.371, 8.881], [1.047, 5.102, 2.361], [8.742, 0.239, 5.103], [3.511, 0.9, 4.792], [1.167, 0.767, 0.879], [0.786, 0.144, 6.881]], "O": [[4.733, 4.644, 5.496], [5.13, 1.772, 5.545], [7.325, 5.303, 10.49], [7.973, 3.872, 2.283], [9.712, 1.42, 7.034], [9.027, 7.124, 9.747], [3.245, 9.171, 10.325], [7.273, 10.265, 6.394], [3.651, 6.464, 7.478], [10.355, 4.001, 3.611], [4.714, 8.703, 8.148], [2.135, 9.875, 2.109], [5.589, 10.248, 0.622], [7.328, 5.267, 4.797], [7.121, 2.406, 7.643], [8.9, 3.419, 9.009], [6.066, 3.103, 10.42], [2.899, 2.701, 3.847], [5.879, 5.827, 2.439], [2.404, 5.653, 3.898], [1.615, 6.961, 1.764], [0.626, 1.506, 2.665], [7.839, 10.042, 9.114], [10.118, 9.238, 8.469], [6.492, 5.236, 7.978], [1.53, 8.407, 4.305], [5.093, 0.653, 8.554], [9.858, 9.349, 6.023], [9.113, 6.366, 2.34], [1.811, 3.621, 6.126], [6.122, 7.819, 10.054], [3.283, 1.454, 0.737], [0.455, 6.729, 6.914], [2.07, 1.13, 8.108], [1.31, 4.065, 8.808], [2.177, 8.948, 7.288], [7.782, 7.439, 7.371], [4.069, 3.454, 8.235], [4.194, 8.221, 2.516], [8.174, 8.913, 1.194], [2.324, 4.043, 1.289], [9.656, 9.974, 3.508], [10.129, 1.761, 0.086], [0.278, 9.523, 0.448], [4.699, 0.333, 3.152], [1.511, 0.695, 5.083], [8.166, 2.129, 4.766], [6.867, 9.164, 3.495], [4.142, 6.042, 10.359], [4.141, 9.683, 5.516], [4.949, 7.357, 4.992], [9.222, 4.527, 6.52], [1.793, 7.135, 9.597], [7.493, 1.253, 2.254], [5.17, 3.262, 2.523], [9.272, 6.908, 4.794], [10.437, 4.783, 0.673]], "Zn": [[5.18, 7.083, 1.162], [0.534, 4.84, 7.086], [4.577, 2.102, 9.814], [2.357, 5.25, 10.326]]}}, "run_times": ["melt and quench on the learned potential PET-MAD-S 1.6 (with VASP's single points, to correct its pressure), 6 runs (99 to 101 atoms): 1,807 to 3,764 s each on 16 vCPUs (AMD EPYC, Intel Xeon).", "r²SCAN+rVV10 relaxation in VASP, 6 runs (99 to 101 atoms): 641 to 3,302 s each on 16 vCPUs (AMD EPYC, Intel Xeon).", "r²SCAN response to a field in VASP, 4 runs (99 to 101 atoms): 2,350 to 2,851 s each on 16 vCPUs (AMD EPYC).", "r²SCAN+rVV10 force constants in VASP, 4 runs (99 to 101 atoms): 1,306 to 1,602 s each on 16 vCPUs (AMD EPYC).", "r²SCAN+rVV10 elastic constants in VASP, 6 runs (99 to 101 atoms): 1,665 to 3,200 s each on 16 vCPUs (AMD EPYC, Intel Xeon).", "HSE06 levels in VASP, 4 runs (99 to 101 atoms): 309 to 505 s each on 16 vCPUs (AMD EPYC).", "r²SCAN optical spectrum in VASP, 4 runs (99 to 101 atoms): 1,723 to 2,772 s each on 16 vCPUs (AMD EPYC, Intel Xeon)."]}